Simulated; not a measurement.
{"formula": "La2PdGa12", "space_group": "P4/nbm", "property": "a calculation that gave no result", "of": {"calculation": "the vibrations' shifts with pressure"}, "method": {"name": "the vibrations' shifts with pressure, for the crystal as relaxed in r²SCAN", "program": "dft"}, "structure": {"origin_choice": 2, "cell": {"a": 6.149, "c": 15.528}, "sites": [["La", "4h", 0.75, 0.25, 0.2455], ["Pd", "2c", 0.75, 0.25, 0], ["Ga", "4g", 0.25, 0.25, 0.1815], ["Ga", "4g", 0.25, 0.25, 0.3401], ["Ga", "8m", 0.0002, 0.9998, 0.087], ["Ga", "8m", 0.0575, 0.9425, 0.5733]], "relaxed_in": "r²SCAN", "starting_structure": "a measured one from the Crystallography Open Database"}, "ground_state": {"method": "r²SCAN", "program": "dft", "energy_above_hull_meV_per_atom": 7, "magnetic_order": "none"}, "notes_on_the_results": {"notes": ["No shifts with pressure are given, since the structure rearranges, with atoms moving by up to 0.18 Å."]}, "run_times": {"this_calculation": ["r²SCAN relaxation in a fixed cell, 7 runs (30 atoms, 144 k-points): from 57 s (2 steps) to 2.0 min (6 steps) on 16 vCPUs (Intel Xeon), summing to 11 min."]}}